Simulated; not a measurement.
{"formula": "La3RhAu2", "space_group": "C2/m", "property": "orbital make-up of the electronic states", "method": {"name": "r²SCAN, with Löwdin's projections of the states", "program": "our DFT code", "known_error": "In our tests on 61 crystals, our DFT code and VASP agreed within 0.05 eV on a centre and 1 point on a share nine times in ten, but another choice of orbitals often changes a share by 10 to 60% of itself, and typically moves a centre by 0.1 eV, or by 0.3 for an early metal's d and 0.7 for a metal's p."}, "notes": ["Our DFT code projects the states on free atoms' orbitals, made orthogonal by Löwdin's method, and our own script averages over energy, so counts and shares are approximate.", "A shell's centre is the mean energy of the middle 80% of its filled states, over all its element's atoms, and its marks are the means around their 10% and 90% points. Its count includes its share of the bonds, so a formally empty shell has one too.", "Energies are from the Fermi level, and states are counted down to −12 eV, or −17 for La 5d. A shell may have gaps between its marks, so its centre is a mean and needn't be a level. Weight in a distant band can pull a mark far out, and the centre too.", "Densities of states are of both spins, and are converged to about 5%, except beside narrow peaks and in dips. Those at the Fermi level are averaged over about 0.1 eV, so beside a steep edge they take in its tail.", "The rest of the states lies in shells that aren't named, such as most elements' outer s, or in no orbital, as between the atoms. Most metals' empty p shells aren't projected on, so their neighbours' counts and shares take in part of that weight.", "The d shell of La is wide enough to take in part of the neighbours' states, so its weight in the filled states and at the Fermi level can be too high.", "The f shell of La is empty in the free atom, so its count is mixed in from other states, and its weight in the filled states and at the Fermi level depends much on the projection.", "These states are calculated without spin–orbit coupling, which would split Au 5d."], "values": {"filled_shells": {"La 5d": {"electrons_per_atom": 2.1, "centre_eV": -2.37, "lower_mark_eV": -5.2, "upper_mark_eV": -0.3}, "La 4f": {"electrons_per_atom": 0.2, "centre_eV": -2.25, "lower_mark_eV": -5.0, "upper_mark_eV": -0.2}, "Rh 4d": {"electrons_per_atom": 8.4, "centre_eV": -2.63, "lower_mark_eV": -3.0, "upper_mark_eV": -2.3}, "Au 5d": {"electrons_per_atom": 9.6, "centre_eV": -5.13, "lower_mark_eV": -5.4, "upper_mark_eV": -4.8}}, "states_at_the_fermi_level_per_eV_per_atom": 0.54, "mean_states_per_eV_per_atom_in_ranges_from_the_fermi_level": {"−1.5 to 0 eV": 0.44, "−0.3 to 0 eV": 0.59, "0 to 0.3 eV": 0.64, "0 to 1.5 eV": 1.25}, "shares_at_the_fermi_level_percent": {"La 5d": 57, "La 4f": 7, "Rh 4d": 3, "Au 5d": 2, "the rest": 32}, "states_at_the_fermi_level_per_eV_per_atom_of_its_element": {"La 5d": 0.61, "La 4f": 0.077, "Rh 4d": 0.081, "Au 5d": 0.029}}, "structure": {"cell": {"a": 7.464, "b": 12.804, "c": 7.548, "beta": 108.87}, "sites": [["La", "4i", 0.2811, 0, 0.7792], ["La", "8j", 0.2444, 0.323, 0.7647], ["Rh", "4g", 0, 0.331, 0], ["Au", "2a", 0, 0, 0], ["Au", "2d", 0, 0.5, 0.5], ["Au", "4h", 0, 0.1534, 0.5]], "relaxed_in": "r²SCAN", "starting_structure": "a calculated one from the Alexandria database"}, "ground_state": {"method": "r²SCAN", "program": "our DFT code", "energy_above_hull_meV_per_atom": 46, "magnetic_order": "none"}, "notes_on_the_results": {"notes": ["Within 1.5 eV of the Fermi level the density of states, per eV and atom and averaged over about 0.1 eV, is highest (1.98) at +0.85 eV. Within 1.5 eV of the Fermi level it is lowest (0.12) at the lower end of that range."]}, "run_times": {"this_property": ["Our DFT code, r²SCAN single point with density of states (12 atoms, 180 k-points, 1,089-point k-mesh for the density of states): 92 s on 16 vCPUs (AMD EPYC)."]}}